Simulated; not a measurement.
{"formula": "InGaF4", "space_group": "C2/c", "property": "electric field gradients and quadrupole couplings", "method": {"name": "r²SCAN", "program": "dft", "known_error": "In our tests on 74 crystals, 83 quadrupole couplings of various elements lay typically 10% from the measured ones, and within 25% four times in five, though small ones can be far off."}, "notes": ["The gradients are for atoms at rest. Vzz is the tensor's principal value of largest size. A coupling is the size of eQVzz/h, for the isotope's tabulated quadrupole moment Q (Stone, IAEA, INDC(NDS)-0833, 2021). A site's number counts its element's sites in the structure's order.", "Spin–orbit coupling is left out, which can move the gradients at and beside In. In our tests it moved some heavy elements' by next to nothing, and Bi's in Bi₂Se₃ by over half.", "The remaining notes are on the crystal's structure and ground state.", "The gap of a halide in r²SCAN is typically 25 to 35% too narrow, by our tests."], "caution": "Some of these results are doubtful; see the notes after them.", "values": {"sites": {"In": {"Vzz_1e21_V_per_m2": 2.69, "asymmetry": 0.31, "isotope": "115In", "quadrupole_coupling_size_MHz": 50.2, "highest_NQR_line_MHz": 8.3}, "Ga": {"Vzz_1e21_V_per_m2": 2.58, "asymmetry": 0.49, "Vzz_axis": "at 74° to its shortest bond (to F)", "isotope": "69Ga", "quadrupole_coupling_size_MHz": 10.7, "highest_NQR_line_MHz": 5.56}, "F1": {"Vzz_1e21_V_per_m2": 9.63, "asymmetry": 0.47}, "F2": {"Vzz_1e21_V_per_m2": -8.34, "asymmetry": 0.89}}}, "structure": {"cell": {"a": 7.802, "b": 10.678, "c": 4.916, "beta": 113.86}, "sites": [["In", "4e", 0, 0.1474, 0.25], ["Ga", "4e", 0, 0.5815, 0.25], ["F", "8f", 0.1476, 0.2995, 0.6795], ["F", "8f", 0.1454, 0.448, 0.1632]], "relaxed_in": "r²SCAN", "starting_structure": "a calculated one from the Alexandria database"}, "ground_state": {"method": "r²SCAN", "program": "dft", "energy_above_hull_meV_per_atom": 31, "magnetic_order": "none"}, "notes_on_the_results": {"notes": ["By Löwdin's projections, Ga's p orbital along the axis of Vzz holds 0.35 electrons, and the two across it 0.38 each on average. These counts move charge from anions to cations, so they compare only between sites with like neighbours, and to about 0.03 electron. In our tests an imbalance of under 0.2 electron followed the gradient poorly.", "Where the asymmetry is near 1, Vzz's sign and axis say little.", "The remaining notes are on the crystal's structure and ground state.", "Another structure of this formula, one from OQMD in space group C2/c too but with its atoms arranged differently, lies 31 meV per atom below the crystal."]}, "run_times": {"this_property": ["r²SCAN single point with electric field gradients (12 atoms, 200 k-points): 13 s on 4 vCPUs (AMD EPYC).", "r²SCAN single point (12 atoms, 200 k-points): 18 s on 4 vCPUs (AMD EPYC).", "Together these used 2.1 vCPU-minutes."]}}